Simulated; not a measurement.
{"material": "Pt₂Ga₃ on ZnO(10-10)", "family": "contacts to zinc oxide and gallium oxide", "design": {"semiconductor": "ZnO", "face": "(10-10)", "contact": "Pt2Ga3"}, "name": "Pt₂Ga₃ on ZnO(10-10)", "semiconductor": "ZnO", "semiconductor_face": "(10-10)", "contact": "Pt2Ga3", "contact_structure": "relaxed from COD 7221119", "contact_space_group": "P-3m1", "spin": "none, so any magnetic order is left out", "terminating_element": null, "segregated_element": null, "method": "Periodic cells of alternating semiconductor and contact, each with two interfaces and its own orientation of the contact, which takes the strain. The learned potential PET-MAD chose each cell's endings and arrangement. Our DFT code then relaxed all but the semiconductor's middle in r²SCAN (PAW, 480 eV). A barrier joins r²SCAN's Fermi level to the bulk's HSE06 band edges through the electrostatic potential in that middle, with spin–orbit coupling in the valence edge. It and the interface energy are means of the cell's two interfaces. The interface energy is against the bulk semiconductor and the strained contact, whose strain energy is the learned potential's, at the chemical potentials given, which are in the middle of any range that is left free, and against the pure element for any added atoms. That with no reservoir has each cell at the potentials that favour it least, of those that the two crystals allow. A relaxation has settled once its forces are under 0.12 eV/Å and the next step promises under 0.03 eV, or once they are under 0.35 eV/Å and two steps have gained under 0.03 eV.", "check_against_measurements": {"summary": "This method failed its comparison with measurements on such contacts. Against published electron barriers of 28 contacts on ZnO and β-Ga₂O₃, it was 0.57 eV off (root mean square), and 0.28 eV too low on average. The difference between two contacts was 0.75 eV off, which is worse than the 0.25 eV of predicting none, as it makes barriers vary with the metal far more than measured ones do. Compounds and interface energies are unchecked. That comparison came before the search was made to favour stoichiometric faces, and a rerun of most of its cases was still worse than predicting none. The calculated gaps of ZnO and β-Ga₂O₃ are only 2.50 and 4.19 eV, against a measured 3.35 (as quoted in Allen's thesis, University of Canterbury, 2008) and 4.88 (as quoted by Mock et al., Physical Review B 96, 245205, 2017), so hole barriers are probably too low. So these values are this method's, and aren't known to be a real contact's.", "properties": {}}, "notes": ["with one cell, the barrier is that of the arrangement found, and another search could give a different one", "every interface is clean and at 0 K; the search lets the outer 3 to 4 Å of each crystal mix, which for a reactive metal can take up most or all of the contact, as that may be only 11 Å thick", "the search is short and can miss the lowest arrangement, and the barriers have no image lowering or band bending", "the k-mesh is shifted to leave out the zone's centre, so states at a band's very edge aren't sampled; a negative barrier means that the Fermi level lies in the band, and its size is rough", "VASP supplied the band edges' small steps from the k-mesh to the true extrema, and the spin–orbit shift", "in choosing the cells, any more or less O than a stoichiometric face has was priced at whichever end of the semiconductor's range of chemical potentials favours it least"], "caution": "Some of these results are doubtful; see the notes after them.", "electron_barrier_eV": -0.01, "hole_barrier_eV": 2.51, "hse06_band_gap_eV": 2.5, "interface_energy_J_per_m2": 0.87, "interface_energy_with_no_reservoir_J_per_m2": 1.0, "values_are": "means over the cells", "cells_without_a_result": 0, "barrier_standard_error_eV": 0.27, "barrier_standard_error_is": "from the 0.27 eV by which such a contact's cells usually scatter", "chemical_potentials_against_the_elements_eV": {"Zn": -1.64, "O": -1.64, "Pt": -0.8, "Ga": -0.54}, "cells": [{"contact_face": "(10-10)", "contact_strains_percent": [1.7, -0.2], "area_angstrom2": 67.7, "formula": "Ga34O64Pt24Zn64", "electron_barrier_eV": -0.01, "hole_barrier_eV": 2.51, "interface_energy_J_per_m2": 0.87, "k_mesh": [6, 2, 1], "largest_force_eV_per_angstrom": 0.058, "relaxation_settled": true, "thickest_mixed_layer_angstrom": 0.0, "contact_atoms": 58, "contact_atoms_over_3.6_angstrom_from_the_semiconductors": 38, "structure_from_the_learned_potential": {"lattice_angstrom": [[0.0, 5.226, 0.0], [-12.955, 0.0, 0.0], [-4.896, 0.601, 37.024]], "species": ["Pt", "Pt", "Pt", "Ga", "Ga", "Ga", "Pt", "Pt", "Pt", "Ga", "Ga", "Ga", "Ga", "O", "Zn", "Zn", "Zn", "Zn", "O", "O", "O", "Zn", "Zn", "O", "O", "O", "O", "Zn", "Zn", "O", "O", "Zn", "Zn", "Zn", "O", "Zn", "O", "O", "O", "O", "Zn", "O", "Zn", "Zn", "Zn", "Zn", "O", "Zn", "O", "Zn", "O", "Zn", "O", "Zn", "O", "Zn", "O", "Zn", "O", "Zn", "O", "Zn", "O", "Zn", "O", "Zn", "O", "Zn", "O", "Zn", "O", "Zn", "O", "Zn", "O", "Zn", "O", "Zn", "O", "Zn", "O", "Zn", "O", "Zn", "O", "Zn", "O", "Zn", "O", "Zn", "O", "Zn", "O", "Zn", "O", "Zn", "O", "Zn", "O", "Zn", "O", "Zn", "O", "Zn", "O", "Zn", "O", "Zn", "O", "Zn", "Zn", "Zn", "Zn", "O", "O", "O", "O", "O", "Zn", "Zn", "Zn", "Zn", "O", "O", "O", "Zn", "O", "O", "O", "O", "Zn", "Zn", "Zn", "Zn", "Zn", "O", "O", "O", "O", "Zn", "Zn", "Ga", "Ga", "Ga", "Pt", "Pt", "Pt", "Ga", "Ga", "Ga", "Pt", "Pt", "Pt", "Ga", "Ga", "Ga", "Pt", "Pt", "Pt", "Ga", "Ga", "Ga", "Ga", "Ga", "Ga", "Pt", "Pt", "Pt", "Ga", "Ga", "Ga", "Pt", "Pt", "Pt", "Ga", "Ga", "Ga", "Ga", "Ga", "Ga", "Pt", "Pt", "Pt", "Ga", "Ga", "Ga"], "cartesian_positions_angstrom": [[-4.812, 2.232, -14.09], [-0.446, 2.311, -13.747], [-9.2, 2.305, -13.742], [-9.075, 4.858, -13.58], [-4.822, 4.679, -13.681], [-0.553, 4.864, -13.574], [-11.29, 0.511, -12.843], [-2.778, 0.566, -12.57], [-6.858, 0.558, -12.538], [-11.304, 3.171, -12.38], [-2.204, 3.175, -12.16], [-7.463, 3.166, -12.138], [-4.824, 1.96, -11.687], [-11.331, 3.223, -10.412], [-8.032, 0.082, -10.302], [-11.338, 5.28, -10.365], [-1.694, 0.078, -10.301], [-4.886, 5.094, -10.33], [-1.695, 3.261, -10.268], [-8.016, 3.265, -10.262], [-4.854, 3.128, -10.188], [-12.96, 2.616, -9.442], [-9.706, 2.617, -9.437], [-9.695, 0.629, -9.413], [-0.026, 0.627, -9.417], [-3.307, 0.573, -9.251], [-6.432, 0.577, -9.231], [-3.201, 2.542, -9.192], [-6.509, 2.542, -9.188], [-12.948, 3.23, -7.569], [-9.722, 3.232, -7.565], [-9.722, 5.218, -7.512], [-12.953, 5.217, -7.515], [-3.242, 5.196, -7.38], [-3.229, 3.222, -7.395], [-6.481, 5.195, -7.365], [-6.484, 3.222, -7.39], [-11.338, 0.623, -6.583], [-1.588, 0.621, -6.546], [-8.135, 0.622, -6.539], [-11.336, 2.612, -6.58], [-4.858, 0.616, -6.487], [-1.561, 2.602, -6.526], [-8.154, 2.602, -6.524], [-4.856, 2.584, -6.476], [-4.858, -0.007, -4.619], [-4.858, 3.25, -4.645], [-1.616, 0.005, -4.657], [-1.612, 3.25, -4.68], [-11.336, 0.01, -4.683], [-11.336, 3.245, -4.716], [-8.101, 0.004, -4.653], [-8.103, 3.25, -4.678], [-6.478, 2.62, -3.74], [-6.478, 0.64, -3.74], [-3.239, 2.62, -3.74], [-3.239, 0.64, -3.74], [0.0, 2.62, -3.74], [0.0, 0.64, -3.74], [-9.716, 2.62, -3.74], [-9.716, 0.64, -3.74], [-3.239, 0.008, -1.87], [-3.239, 3.253, -1.87], [0.0, 0.008, -1.87], [0.0, 3.253, -1.87], [-9.716, 0.008, -1.87], [-9.716, 3.253, -1.87], [-6.478, 0.008, -1.87], [-6.478, 3.253, -1.87], [-4.858, 2.62, -0.935], [-4.858, 0.64, -0.935], [-1.619, 2.62, -0.935], [-1.619, 0.64, -0.935], [-11.336, 2.62, -0.935], [-11.336, 0.64, -0.935], [-8.097, 2.62, -0.935], [-8.097, 0.64, -0.935], [-1.619, 0.008, 0.935], [-1.619, 3.253, 0.935], [-11.336, 0.008, 0.935], [-11.336, 3.253, 0.935], [-8.097, 0.008, 0.935], [-8.097, 3.253, 0.935], [-4.858, 0.008, 0.935], [-4.858, 3.253, 0.935], [-3.239, 2.62, 1.87], [-3.239, 0.64, 1.87], [0.0, 2.62, 1.87], [0.0, 0.64, 1.87], [-9.716, 2.62, 1.87], [-9.716, 0.64, 1.87], [-6.478, 2.62, 1.87], [-6.478, 0.64, 1.87], [0.0, 0.008, 3.74], [0.0, 3.253, 3.74], [-9.716, 0.008, 3.74], [-9.716, 3.253, 3.74], [-6.478, 0.008, 3.74], [-6.478, 3.253, 3.74], [-3.239, 0.008, 3.74], [-3.239, 3.253, 3.74], [-1.618, 2.616, 4.637], [-1.611, 0.645, 4.641], [-11.337, 2.621, 4.674], [-11.334, 0.633, 4.713], [-8.095, 2.621, 4.674], [-8.099, 0.633, 4.713], [-4.86, 2.616, 4.637], [-4.866, 0.645, 4.641], [-1.562, 5.212, 6.473], [-4.915, 5.212, 6.473], [-8.101, 5.232, 6.582], [-11.332, 5.232, 6.583], [-1.595, 3.241, 6.509], [-4.878, 3.242, 6.508], [-11.342, 3.242, 6.57], [-8.087, 3.242, 6.569], [-3.238, 0.633, 7.277], [-3.237, 2.593, 7.366], [-9.715, 2.614, 7.463], [-6.456, 2.599, 7.472], [-0.018, 2.6, 7.474], [-6.461, 0.618, 7.527], [-0.016, 0.618, 7.528], [-9.716, 0.632, 7.561], [-3.236, 5.14, 9.037], [-3.235, 3.203, 9.226], [-9.713, 3.268, 9.364], [-6.38, 3.231, 9.362], [-0.092, 3.232, 9.364], [-6.32, 5.213, 9.389], [-0.155, 5.215, 9.393], [-9.715, 5.258, 9.438], [-8.062, 2.674, 10.217], [-11.364, 2.675, 10.218], [-7.996, 0.648, 10.287], [-11.433, 0.648, 10.288], [-4.644, 0.6, 10.265], [-1.833, 0.6, 10.268], [-4.789, 2.605, 10.355], [-1.683, 2.605, 10.357], [-3.241, 0.397, 11.753], [-7.665, 0.418, 12.195], [-11.75, 0.419, 12.197], [-3.235, 3.048, 12.409], [-7.507, 3.134, 12.617], [-11.909, 3.137, 12.619], [-9.708, 4.034, 13.336], [-1.151, 4.117, 13.268], [-5.317, 4.118, 13.277], [-5.424, 1.364, 13.444], [-1.032, 1.362, 13.444], [-9.708, 1.333, 13.552], [-3.227, 1.952, 14.648], [-7.535, 1.967, 14.797], [-11.884, 1.97, 14.801], [-9.715, 2.993, 15.976], [-1.088, 3.02, 15.946], [-5.382, 3.021, 15.94], [-9.713, 0.24, 15.914], [-1.084, 0.272, 15.825], [-5.382, 0.274, 15.827], [-11.896, 3.961, 17.123], [-3.235, 4.008, 17.079], [-7.531, 3.963, 17.114], [-11.89, 1.223, 17.184], [-3.233, 1.274, 17.1], [-7.534, 1.224, 17.181], [-1.096, 2.087, 18.353], [-5.371, 2.091, 18.346], [-9.712, 2.094, 18.359], [-11.918, 2.922, 19.583], [-3.235, 2.961, 19.525], [-7.509, 2.924, 19.572], [-11.887, 0.194, 19.62], [-3.233, 0.225, 19.601], [-7.542, 0.195, 19.614], [-1.071, 3.952, 20.88], [-5.402, 3.957, 20.877], [-9.714, 3.931, 20.669], [-1.076, 1.212, 20.807], [-5.392, 1.215, 20.797], [-9.714, 1.163, 20.712], [-3.239, 2.223, 21.927], [-7.491, 2.094, 22.055], [-11.932, 2.09, 22.078]]}, "structure_relaxed_in_r2scan": {"lattice_angstrom": [[0.0, 5.226, 0.0], [-12.955, 0.0, 0.0], [-4.891, 0.61, 36.997]], "species": ["Pt", "Pt", "Pt", "Ga", "Ga", "Ga", "Pt", "Pt", "Pt", "Ga", "Ga", "Ga", "Ga", "O", "Zn", "Zn", "Zn", "Zn", "O", "O", "O", "Zn", "Zn", "O", "O", "O", "O", "Zn", "Zn", "O", "O", "Zn", "Zn", "Zn", "O", "Zn", "O", "O", "O", "O", "Zn", "O", "Zn", "Zn", "Zn", "Zn", "O", "Zn", "O", "Zn", "O", "Zn", "O", "Zn", "O", "Zn", "O", "Zn", "O", "Zn", "O", "Zn", "O", "Zn", "O", "Zn", "O", "Zn", "O", "Zn", "O", "Zn", "O", "Zn", "O", "Zn", "O", "Zn", "O", "Zn", "O", "Zn", "O", "Zn", "O", "Zn", "O", "Zn", "O", "Zn", "O", "Zn", "O", "Zn", "O", "Zn", "O", "Zn", "O", "Zn", "O", "Zn", "O", "Zn", "O", "Zn", "O", "Zn", "O", "Zn", "Zn", "Zn", "Zn", "O", "O", "O", "O", "O", "Zn", "Zn", "Zn", "Zn", "O", "O", "O", "Zn", "O", "O", "O", "O", "Zn", "Zn", "Zn", "Zn", "Zn", "O", "O", "O", "O", "Zn", "Zn", "Ga", "Ga", "Ga", "Pt", "Pt", "Pt", "Ga", "Ga", "Ga", "Pt", "Pt", "Pt", "Ga", "Ga", "Ga", "Pt", "Pt", "Pt", "Ga", "Ga", "Ga", "Ga", "Ga", "Ga", "Pt", "Pt", "Pt", "Ga", "Ga", "Ga", "Pt", "Pt", "Pt", "Ga", "Ga", "Ga", "Ga", "Ga", "Ga", "Pt", "Pt", "Pt", "Ga", "Ga", "Ga"], "cartesian_positions_angstrom": [[-4.818, 2.248, -14.138], [-0.422, 2.335, -13.748], [-9.235, 2.332, -13.747], [-9.029, 4.875, -13.587], [-4.83, 4.685, -13.734], [-0.608, 4.88, -13.576], [-11.294, 0.476, -12.84], [-2.816, 0.566, -12.55], [-6.836, 0.56, -12.525], [-11.308, 3.183, -12.382], [-2.202, 3.193, -12.157], [-7.473, 3.186, -12.141], [-4.837, 2.055, -11.723], [-11.329, 3.21, -10.412], [-8.02, 0.103, -10.306], [-11.336, 5.264, -10.367], [-1.696, 0.099, -10.306], [-4.876, 5.152, -10.344], [-1.678, 3.289, -10.255], [-8.028, 3.292, -10.251], [-4.852, 3.183, -10.175], [-12.96, 2.61, -9.46], [-9.701, 2.611, -9.456], [-9.7, 0.624, -9.413], [-0.016, 0.622, -9.414], [-3.3, 0.598, -9.241], [-6.43, 0.601, -9.222], [-3.199, 2.565, -9.216], [-6.507, 2.565, -9.212], [-12.945, 3.227, -7.563], [-9.724, 3.228, -7.56], [-9.718, 5.215, -7.528], [-12.954, 5.214, -7.529], [-3.243, 5.2, -7.397], [-3.228, 3.226, -7.389], [-6.477, 5.199, -7.384], [-6.484, 3.226, -7.385], [-11.336, 0.621, -6.581], [-1.584, 0.621, -6.54], [-8.136, 0.622, -6.534], [-11.335, 2.608, -6.589], [-4.856, 0.618, -6.478], [-1.563, 2.601, -6.537], [-8.151, 2.601, -6.535], [-4.855, 2.584, -6.488], [-4.858, -0.01, -4.629], [-4.858, 3.248, -4.639], [-1.615, 0.003, -4.668], [-1.613, 3.247, -4.674], [-11.336, 0.008, -4.696], [-11.336, 3.243, -4.708], [-8.102, 0.002, -4.664], [-8.103, 3.247, -4.672], [-6.478, 2.62, -3.74], [-6.478, 0.64, -3.74], [-3.239, 2.62, -3.74], [-3.239, 0.64, -3.74], [0.0, 2.62, -3.74], [0.0, 0.64, -3.74], [-9.716, 2.62, -3.74], [-9.716, 0.64, -3.74], [-3.239, 0.008, -1.87], [-3.239, 3.253, -1.87], [0.0, 0.008, -1.87], [0.0, 3.253, -1.87], [-9.716, 0.008, -1.87], [-9.716, 3.253, -1.87], [-6.478, 0.008, -1.87], [-6.478, 3.253, -1.87], [-4.858, 2.62, -0.935], [-4.858, 0.64, -0.935], [-1.619, 2.62, -0.935], [-1.619, 0.64, -0.935], [-11.336, 2.62, -0.935], [-11.336, 0.64, -0.935], [-8.097, 2.62, -0.935], [-8.097, 0.64, -0.935], [-1.619, 0.008, 0.935], [-1.619, 3.253, 0.935], [-11.336, 0.008, 0.935], [-11.336, 3.253, 0.935], [-8.097, 0.008, 0.935], [-8.097, 3.253, 0.935], [-4.858, 0.008, 0.935], [-4.858, 3.253, 0.935], [-3.239, 2.62, 1.87], [-3.239, 0.64, 1.87], [0.0, 2.62, 1.87], [0.0, 0.64, 1.87], [-9.716, 2.62, 1.87], [-9.716, 0.64, 1.87], [-6.478, 2.62, 1.87], [-6.478, 0.64, 1.87], [0.0, 0.008, 3.74], [0.0, 3.253, 3.74], [-9.716, 0.008, 3.74], [-9.716, 3.253, 3.74], [-6.478, 0.008, 3.74], [-6.478, 3.253, 3.74], [-3.239, 0.008, 3.74], [-3.239, 3.253, 3.74], [-1.617, 2.614, 4.647], [-1.611, 0.643, 4.636], [-11.338, 2.62, 4.686], [-11.334, 0.632, 4.709], [-8.095, 2.62, 4.686], [-8.098, 0.632, 4.709], [-4.86, 2.614, 4.647], [-4.867, 0.643, 4.636], [-1.56, 5.213, 6.484], [-4.916, 5.213, 6.484], [-8.1, 5.235, 6.595], [-11.332, 5.235, 6.596], [-1.594, 3.244, 6.503], [-4.881, 3.244, 6.503], [-11.343, 3.246, 6.568], [-8.088, 3.246, 6.568], [-3.238, 0.635, 7.267], [-3.238, 2.593, 7.379], [-9.716, 2.621, 7.478], [-6.454, 2.606, 7.492], [-0.022, 2.607, 7.493], [-6.462, 0.623, 7.528], [-0.015, 0.624, 7.528], [-9.716, 0.638, 7.563], [-3.237, 5.159, 9.051], [-3.237, 3.22, 9.215], [-9.715, 3.282, 9.358], [-6.387, 3.249, 9.362], [-0.087, 3.25, 9.362], [-6.322, 5.232, 9.422], [-0.153, 5.233, 9.423], [-9.715, 5.273, 9.463], [-8.066, 2.694, 10.232], [-11.364, 2.695, 10.233], [-8.001, 0.674, 10.294], [-11.428, 0.675, 10.294], [-4.641, 0.633, 10.255], [-1.834, 0.633, 10.256], [-4.79, 2.627, 10.361], [-1.685, 2.627, 10.361], [-3.24, 0.376, 11.787], [-7.673, 0.424, 12.214], [-11.75, 0.425, 12.215], [-3.236, 3.053, 12.414], [-7.511, 3.149, 12.631], [-11.911, 3.15, 12.633], [-9.711, 4.037, 13.378], [-1.153, 4.103, 13.291], [-5.318, 4.102, 13.299], [-5.425, 1.351, 13.44], [-1.042, 1.352, 13.442], [-9.712, 1.327, 13.548], [-3.233, 1.948, 14.689], [-7.536, 1.967, 14.821], [-11.889, 1.968, 14.824], [-9.713, 3.017, 15.931], [-1.082, 3.021, 15.931], [-5.385, 3.022, 15.926], [-9.714, 0.252, 15.952], [-1.095, 0.262, 15.843], [-5.374, 0.264, 15.845], [-11.896, 3.944, 17.129], [-3.234, 3.981, 17.089], [-7.529, 3.945, 17.123], [-11.904, 1.2, 17.187], [-3.235, 1.242, 17.106], [-7.521, 1.201, 17.183], [-1.1, 2.076, 18.348], [-5.368, 2.078, 18.346], [-9.713, 2.103, 18.309], [-11.906, 2.922, 19.57], [-3.232, 2.964, 19.511], [-7.519, 2.925, 19.562], [-11.898, 0.195, 19.605], [-3.234, 0.225, 19.581], [-7.529, 0.196, 19.599], [-1.066, 3.95, 20.838], [-5.404, 3.952, 20.837], [-9.714, 3.94, 20.605], [-1.079, 1.208, 20.807], [-5.391, 1.21, 20.801], [-9.712, 1.162, 20.654], [-3.24, 2.217, 21.894], [-7.487, 2.068, 22.026], [-11.94, 2.073, 22.043]]}}], "notes_on_the_results": {"notes": ["at electron barriers under 0.37 eV the Fermi level is inside r²SCAN's own conduction band, whose electrons may hold the barrier up", "the search could add or remove atoms at the chemical potentials given, as if from a reservoir, and the interface energy includes what that gained; had the two crystals been their only source, with pure elements left over, the same cells would give 1.00 J/m², or less if those elements reacted in turn"]}, "run_times": ["structure search with the learned potential PET-MAD (186 atoms): 499 s on 16 vCPUs (Intel Xeon).", "r²SCAN relaxation in our DFT code (186 atoms): 274 s on 16 vCPUs (AMD EPYC).", "r²SCAN single point in our DFT code (186 atoms): 1,509 s on 16 vCPUs (Intel Xeon)."]}